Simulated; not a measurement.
{"material": "Cu(111) on SnO₂(110) (rutile structure)", "family": "metal films on oxides and halides", "design": {"metal": "Cu(111)", "substrate": "SnO2(110)"}, "interface": "Cu(111) on SnO₂(110) (rutile structure)", "metal_structure": "fcc", "model": "A clean film on a clean face, at 0 K. It is strained to a common cell with at least six of its atoms to a layer, and never to a smaller one or a multiple of that, even where the two lattices match, so it usually meets the face at many different sites. The work of adhesion is the work to part them, or twice the metal's surface energy if that is less. The contact angle follows from it by the Young–Dupré equation.", "method": "r²SCAN+rVV10 with PAW at 450 eV, in the DFT code. The learned potential PET-MAD searched for the face's reconstruction and the film's placing, and DFT relaxed the lowest that it found, with the ceramic's lower half held and the film's outer layers rigid. There is no dipole correction. Each material's crystal and surface energy, and an insulator's band edges, were calculated once beforehand, and aren't among this design's timed runs.", "check_against_measurements": {"summary": "The work of adhesion was compared with published wetting, mostly read at second hand (Harding 1970, Ogino 1973, Li 1992, Gladkikh 2015, and others). Nearly all is of liquid drops, whose works were divided by 0.78, the median ratio of the liquids' measured tensions to the calculated surface energies. On 46 pairs, changes were 0.73 J/m² off, against 0.84 for predicting none, but changes of substrate alone were no better than predicting none, and Fe, Co and Ni on silica came out about 1 J/m² too low. So the least change is supported only for a change of metal. A single contact angle, fitted to all pairs, does better, at 0.60. Pairs that reacted in the laboratory were left out, though some are allowed here, such as Ti on MgO. The angle was not scored, and the height and the barrier are unchecked. Three pairs that were found later, on Y₂O₃ and BaTiO₃, were missed by 0.4 to 0.6 J/m², and leave those figures nearly as they are. Only 16 of the listed crystals were compared, so the rest are unchecked, as are films of Sb, Bi and compounds.", "properties": {"work of adhesion": {"bar": "missed, with an error in a change of 0.73 J/m² where at most 0.45 was allowed, and 73% of signs right where 80% were needed", "least_change_taken_as_resolved": "0.8 J/m²"}}, "failed": {"a work of adhesion's change between two substrates": "an error in a change of 0.68 J/m², against a bar of 0.45 and 0.60 for predicting no change"}}, "warnings": ["A barrier below about 1 eV may be no barrier at all, since r²SCAN's Fermi level stops near its own conduction edge, which lies up to 0.8 eV below HSE06's."], "caution": "Some of these results are doubtful; see the notes after them.", "work_of_adhesion_J_per_m2": 1.7, "work_to_part_J_per_m2": 1.7, "work_to_part_before_sides_relax_J_per_m2": 2.44, "work_to_part_by_PET_MAD_J_per_m2": 1.26, "given_back_as_sides_relax_J_per_m2": {"film": 0.04, "ceramic": 0.7}, "contact_angle_degrees": 95, "metal_surface_energy_J_per_m2": 1.85, "ceramic_surface_energy_mean_of_both_faces_J_per_m2": 1.61, "first_layer_above_highest_ceramic_atom_angstrom": 1.53, "first_layer_to_nearest_ceramic_atom": {"Cu–O": {"least_angstrom": 2.0, "mean_angstrom": 2.5, "film_atoms": 15, "film_atoms_near_the_least": 8, "near_means_within_angstrom": 0.35}, "Cu–Sn": {"least_angstrom": 2.75, "mean_angstrom": 3.16, "film_atoms": 15, "film_atoms_near_the_least": 5, "near_means_within_angstrom": 0.35}}, "in_the_top_angstrom_of_a_cell_of_the_bare_face": "1 O", "area_angstrom2": 85.8, "film_principal_strains": [0.026, 0.0159], "angle_as_laid_between_film_shortest_in_plane_bond_and_face_shortest_repeat_degrees": 0.0, "k_mesh": [3, 3, 1], "electron_barrier_with_HSE06_edges_eV": -0.01, "ceramic_HSE06_gap_on_its_mesh_eV": 2.92, "barrier_range_over_the_middle_atoms_eV": 1.33, "barrier_definition": "The bulk's HSE06 conduction edge, lined up on the electrostatic potential at the slab's middle atoms, less the slab's r²SCAN+rVV10 Fermi level. The range is the span of those atoms' line-ups. That span is between single sites of a thin, relaxed slab, and isn't the mean's error. In 173 test designs the innermost atoms alone moved the mean by at most about 0.25 eV.", "bulk_HSE06_and_r2SCAN_edges_seconds_on_16_CPUs": 33, "structure_relaxed_by_PET_MAD": {"cell_angstrom": [[-6.712, 6.395, 0.0], [-6.712, -6.395, 0.0], [0.0, 0.0, 28.018]], "elements": ["O", "O", "O", "O", "Sn", "Sn", "Sn", "Sn", "Sn", "Sn", "Sn", "Sn", "O", "O", "O", "O", "O", "O", "O", "O", "O", "O", "O", "O", "O", "O", "O", "O", "Sn", "Sn", "Sn", "Sn", "Sn", "Sn", "Sn", "Sn", "O", "O", "O", "O", "O", "O", "O", "O", "O", "O", "O", "O", "O", "O", "O", "O", "Sn", "Sn", "Sn", "Sn", "Sn", "Sn", "Sn", "Sn", "O", "O", "O", "O", "O", "O", "O", "O", "O", "O", "O", "O", "Cu", "Cu", "Cu", "Cu", "Cu", "Cu", "Cu", "Cu", "Cu", "Cu", "Cu", "Cu", "Cu", "Cu", "Cu", "Cu", "Cu", "Cu", "Cu", "Cu", "Cu", "Cu", "Cu", "Cu", "Cu", "Cu", "Cu", "Cu", "Cu", "Cu", "Cu", "Cu", "Cu", "Cu", "Cu", "Cu", "Cu", "Cu", "Cu", "Cu", "Cu", "Cu", "Cu", "Cu", "Cu", "Cu", "Cu", "Cu", "Cu", "Cu", "Cu", "Cu", "Cu", "Cu", "Cu", "Cu", "Cu", "Cu", "Cu", "Cu"], "positions_angstrom": [[-3.357, 3.197, 5.5], [-3.357, 0.0, 5.5], [-10.069, 0.0, 5.5], [-3.357, -3.197, 5.5], [-6.712, -3.198, 6.886], [-0.0, -0.0, 6.886], [-6.712, -0.0, 6.886], [-6.712, 3.197, 6.886], [-10.068, -1.599, 6.672], [-3.356, 1.599, 6.672], [-10.068, 1.599, 6.672], [-3.356, -1.599, 6.672], [-5.468, 4.796, 6.657], [-5.468, 1.598, 6.657], [-5.468, -4.796, 6.657], [-5.468, -1.599, 6.657], [-7.956, -1.599, 6.657], [-7.956, -4.796, 6.657], [-7.956, 1.598, 6.657], [-7.956, 4.796, 6.657], [-10.067, -3.198, 8.12], [-3.355, -0.0, 8.12], [-10.067, -0.0, 8.12], [-10.067, 3.197, 8.12], [-6.712, -3.197, 8.879], [-0.0, -0.0, 8.879], [-6.712, 0.0, 8.879], [-6.712, 3.197, 8.879], [-3.356, 3.197, 10.178], [-3.356, 0.0, 10.178], [-10.068, -0.0, 10.178], [-3.356, -3.197, 10.178], [-6.712, -1.599, 10.178], [-6.712, -4.796, 10.178], [-6.712, 1.599, 10.178], [-6.712, 4.796, 10.178], [-8.764, -1.599, 10.178], [-2.052, 1.599, 10.178], [-8.764, 1.599, 10.178], [-2.052, -1.599, 10.178], [-11.371, -1.599, 10.178], [-4.66, 1.599, 10.178], [-11.371, 1.599, 10.178], [-4.66, -1.599, 10.178], [-6.712, -3.202, 11.529], [0.0, 0.002, 11.529], [-6.713, 0.001, 11.522], [-6.713, 3.197, 11.526], [-3.356, 3.192, 12.222], [-3.35, 0.005, 12.223], [-10.077, 0.003, 12.22], [-3.36, -3.201, 12.221], [-6.712, -3.196, 13.614], [-0.001, 0.0, 13.614], [-6.713, -0.002, 13.605], [-6.713, 3.198, 13.609], [-10.068, -1.601, 13.468], [-3.362, 1.598, 13.484], [-10.063, 1.598, 13.481], [-3.359, -1.598, 13.469], [-5.389, 4.795, 13.532], [-5.391, 1.598, 13.532], [-5.387, -4.796, 13.56], [-5.389, -1.594, 13.517], [-8.037, -1.596, 13.517], [-8.038, -4.795, 13.555], [-8.034, 1.597, 13.534], [-8.037, 4.796, 13.53], [-3.381, 3.2, 14.86], [-3.402, -0.008, 14.866], [-10.031, -0.014, 14.853], [-3.339, -3.185, 14.852], [-11.231, 2.784, 16.428], [-8.856, 1.461, 16.485], [-13.415, 6.574, 16.357], [-11.243, 5.359, 16.439], [-13.415, 1.465, 16.354], [-11.23, 0.186, 16.433], [-8.875, -1.017, 16.431], [-13.413, 3.996, 16.33], [-15.58, 0.171, 16.42], [-13.412, -1.047, 16.336], [-11.233, -2.41, 16.428], [-15.582, 2.805, 16.415], [-8.878, 3.96, 16.419], [-13.413, -3.604, 16.351], [-17.983, 1.463, 16.48], [-11.942, 4.043, 18.423], [-9.7, 2.747, 18.45], [-7.433, 1.478, 18.434], [-11.944, 6.587, 18.458], [-14.174, 2.746, 18.408], [-11.935, 1.479, 18.418], [-9.702, 0.199, 18.457], [-14.167, 5.3, 18.414], [-16.399, 1.479, 18.425], [-14.176, 0.198, 18.41], [-11.939, -1.094, 18.418], [-16.405, 4.047, 18.432], [-16.404, -1.096, 18.427], [-14.173, -2.349, 18.409], [-11.942, -3.638, 18.449], [-12.689, 5.312, 20.462], [-10.452, 4.033, 20.462], [-8.214, 2.754, 20.462], [-5.977, 1.476, 20.462], [-14.926, 4.033, 20.462], [-12.689, 2.754, 20.462], [-10.452, 1.476, 20.462], [-8.214, 0.196, 20.462], [-17.163, 2.754, 20.462], [-14.926, 1.476, 20.462], [-12.689, 0.196, 20.462], [-10.452, -1.082, 20.462], [-17.163, 0.196, 20.462], [-14.926, -1.082, 20.462], [-12.689, -2.362, 20.462], [-11.197, 2.754, 22.518], [-8.96, 1.476, 22.518], [-13.435, 6.591, 22.518], [-11.197, 5.312, 22.518], [-13.435, 1.476, 22.518], [-11.197, 0.196, 22.518], [-8.96, -1.082, 22.518], [-13.435, 4.033, 22.518], [-15.672, 0.196, 22.518], [-13.435, -1.082, 22.518], [-11.197, -2.362, 22.518], [-15.672, 2.754, 22.518], [-8.96, 4.033, 22.518], [-13.435, -3.64, 22.518], [-17.909, 1.476, 22.518]]}, "structure_relaxed_by_DFT": {"cell_angstrom": [[-6.712, 6.395, 0.0], [-6.712, -6.395, 0.0], [0.0, 0.0, 28.018]], "elements": ["O", "O", "O", "O", "Sn", "Sn", "Sn", "Sn", "Sn", "Sn", "Sn", "Sn", "O", "O", "O", "O", "O", "O", "O", "O", "O", "O", "O", "O", "O", "O", "O", "O", "Sn", "Sn", "Sn", "Sn", "Sn", "Sn", "Sn", "Sn", "O", "O", "O", "O", "O", "O", "O", "O", "O", "O", "O", "O", "O", "O", "O", "O", "Sn", "Sn", "Sn", "Sn", "Sn", "Sn", "Sn", "Sn", "O", "O", "O", "O", "O", "O", "O", "O", "O", "O", "O", "O", "Cu", "Cu", "Cu", "Cu", "Cu", "Cu", "Cu", "Cu", "Cu", "Cu", "Cu", "Cu", "Cu", "Cu", "Cu", "Cu", "Cu", "Cu", "Cu", "Cu", "Cu", "Cu", "Cu", "Cu", "Cu", "Cu", "Cu", "Cu", "Cu", "Cu", "Cu", "Cu", "Cu", "Cu", "Cu", "Cu", "Cu", "Cu", "Cu", "Cu", "Cu", "Cu", "Cu", "Cu", "Cu", "Cu", "Cu", "Cu", "Cu", "Cu", "Cu", "Cu", "Cu", "Cu", "Cu", "Cu", "Cu", "Cu", "Cu", "Cu"], "positions_angstrom": [[-3.357, 3.197, 5.5], [-3.357, 0.0, 5.5], [-10.069, 0.0, 5.5], [-3.357, -3.197, 5.5], [-6.712, -3.198, 6.886], [-0.0, -0.0, 6.886], [-6.712, -0.0, 6.886], [-6.712, 3.197, 6.886], [-10.068, -1.599, 6.672], [-3.356, 1.599, 6.672], [-10.068, 1.599, 6.672], [-3.356, -1.599, 6.672], [-5.468, 4.796, 6.657], [-5.468, 1.598, 6.657], [-5.468, -4.796, 6.657], [-5.468, -1.599, 6.657], [-7.956, -1.599, 6.657], [-7.956, -4.796, 6.657], [-7.956, 1.598, 6.657], [-7.956, 4.796, 6.657], [-10.067, -3.198, 8.12], [-3.355, -0.0, 8.12], [-10.067, -0.0, 8.12], [-10.067, 3.197, 8.12], [-6.712, -3.197, 8.879], [-0.0, 0.0, 8.879], [-6.712, 0.0, 8.879], [-6.712, 3.197, 8.879], [-3.356, 3.197, 10.178], [-3.356, 0.0, 10.178], [-10.068, 0.0, 10.178], [-3.356, -3.197, 10.178], [-6.712, -1.599, 10.178], [-6.712, -4.796, 10.178], [-6.712, 1.599, 10.178], [-6.712, 4.796, 10.178], [-8.764, -1.599, 10.178], [-2.052, 1.599, 10.178], [-8.764, 1.599, 10.178], [-2.052, -1.599, 10.178], [-11.371, -1.599, 10.178], [-4.66, 1.599, 10.178], [-11.371, 1.599, 10.178], [-4.66, -1.599, 10.178], [-6.711, -3.2, 11.509], [0.001, 0.001, 11.509], [-6.712, 0.0, 11.507], [-6.712, 3.198, 11.508], [-3.363, 3.194, 12.206], [-3.361, 0.002, 12.207], [-10.073, 0.002, 12.205], [-3.36, -3.2, 12.205], [-6.717, -3.2, 13.608], [-0.005, 0.002, 13.608], [-6.717, -0.003, 13.601], [-6.717, 3.202, 13.602], [-10.07, -1.6, 13.46], [-3.368, 1.597, 13.472], [-10.064, 1.598, 13.47], [-3.362, -1.598, 13.461], [-5.388, 4.801, 13.532], [-5.393, 1.599, 13.535], [-5.384, -4.798, 13.537], [-5.39, -1.602, 13.526], [-8.041, -1.603, 13.516], [-8.049, -4.799, 13.524], [-8.039, 1.599, 13.528], [-8.044, 4.802, 13.521], [-3.382, 3.199, 14.838], [-3.412, -0.006, 14.851], [-10.016, -0.011, 14.838], [-3.332, -3.189, 14.832], [-11.227, 2.781, 16.406], [-8.868, 1.464, 16.452], [-13.412, 6.589, 16.345], [-11.232, 5.359, 16.405], [-13.409, 1.474, 16.299], [-11.229, 0.189, 16.411], [-8.882, -1.021, 16.4], [-13.408, 4.026, 16.317], [-15.567, 0.18, 16.39], [-13.408, -1.071, 16.311], [-11.227, -2.404, 16.399], [-15.574, 2.797, 16.388], [-8.877, 3.974, 16.389], [-13.41, -3.629, 16.337], [-17.963, 1.466, 16.443], [-11.937, 4.048, 18.387], [-9.704, 2.748, 18.4], [-7.442, 1.479, 18.404], [-11.941, 6.59, 18.414], [-14.169, 2.75, 18.369], [-11.936, 1.481, 18.38], [-9.707, 0.201, 18.406], [-14.17, 5.305, 18.383], [-16.399, 1.481, 18.379], [-14.168, 0.202, 18.368], [-11.936, -1.094, 18.382], [-16.406, 4.05, 18.381], [-16.404, -1.094, 18.378], [-14.173, -2.351, 18.376], [-11.939, -3.64, 18.406], [-12.687, 5.313, 20.409], [-10.45, 4.034, 20.409], [-8.212, 2.755, 20.409], [-5.975, 1.476, 20.409], [-14.924, 4.034, 20.409], [-12.687, 2.755, 20.409], [-10.45, 1.476, 20.409], [-8.212, 0.198, 20.409], [-17.162, 2.755, 20.409], [-14.924, 1.476, 20.409], [-12.687, 0.198, 20.409], [-10.45, -1.082, 20.409], [-17.162, 0.198, 20.409], [-14.924, -1.082, 20.409], [-12.687, -2.36, 20.409], [-11.196, 2.755, 22.465], [-8.958, 1.476, 22.465], [-13.433, 6.592, 22.465], [-11.196, 5.313, 22.465], [-13.433, 1.476, 22.465], [-11.196, 0.198, 22.465], [-8.958, -1.082, 22.465], [-13.433, 4.034, 22.465], [-15.67, 0.198, 22.465], [-13.433, -1.082, 22.465], [-11.196, -2.36, 22.465], [-15.67, 2.755, 22.465], [-8.958, 4.034, 22.465], [-13.433, -3.639, 22.465], [-17.907, 1.476, 22.465]]}, "notes_on_the_results": {"known_limit": "The size of a negative barrier is unsure. Such a value says only that this method finds no barrier, with r²SCAN+rVV10's Fermi level above even HSE06's bulk conduction edge. Electrons can then enter the ceramic and bend its bands over 1 to 3 nm, so the value depends on the depth at which it's read, which here is the middle of a thin slab. On TiO₂ and titanates, and less so on NaTaO₃ and WO₃, a negative value may come more from the line-up than from bending, as it depends on which atoms place the edge. Which atoms place the edge correctly wasn't established."}, "run_times": ["search of a film's placings with PET-MAD (132 atoms): 126 s on 16 vCPUs (AMD EPYC).", "r²SCAN+rVV10 relaxation of a slab, 5 runs (60 to 132 atoms): 59 to 338 s each on 16 vCPUs (AMD EPYC, Intel Xeon).", "r²SCAN+rVV10 levels of a slab (132 atoms): 109 s on 16 vCPUs (AMD EPYC)."]}